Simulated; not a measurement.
{"formula": "Y2GeSe4", "space_group": "Fd-3m", "property": "phonon spectrum", "method": {"name": "harmonic phonons by finite displacements in r²SCAN+rVV10", "program": "The DFT code for the forces and phonopy 4.13 for the interpolation, with our own scripts for the force constants and sums", "known_error": "In our tests of r²SCAN on insulators without moments, the highest optical frequency at Γ, without any longitudinal shift, was typically 1.3% from the measured one (91 crystals) and the entropy at 298 K 1.2% (62), with nine in ten within about 6 and 4%, but one soft polar mode was 30% too low."}, "notes": ["The force constants are from frozen waves at 3 distinct wavevectors, on a superlattice that is at least 16 Å across.", "The LO–TO splitting is from Born charges and ε∞ found by perturbation theory with r²SCAN.", "The optical frequencies at Γ are without the shift of the longitudinal modes.", "The sums over the modes are given whether or not the crystal survives to each temperature, and leave out anharmonicity and thermal expansion.", "An instability between the calculated wavevectors could be missed, as could a weak one to a uniform strain.", "The Debye temperature is that of a Debye spectrum with the same mean frequency, and can lie far from the usual one, which rests on the sound waves.", "The dispersion's lines are in the reciprocal axes of the conventional cell, and run from Γ up to the wave that doubles the primitive cell. A point with * is interpolated, which is least sure for the lowest branches, and can make a real mode imaginary. At ζ = 0 the longitudinal modes have their shift for that direction.", "The remaining notes are on the crystal's structure and ground state.", "The gap in r²SCAN+rVV10 is typically 20 to 30% too narrow, by our tests."], "caution": "Some of these results are doubtful; see the notes after them.", "values": {"has_imaginary_modes": null, "highest_frequency_cm-1": 232, "optical_frequencies_at_gamma_cm-1": [51, 51, 51, 69, 69, 69, 86, 86, 98, 98, 98, 121, 121, 121, 123, 123, 146, 146, 146, 152, 154, 154, 154, 158, 158, 158, 166, 166, 166, 167, 167, 167, 168, 168, 187, 194, 194, 194, 228], "highest_longitudinal_frequency_at_gamma_cm-1": 232, "frequencies_at_zone_boundary_cm-1": {"X": [4, 4, 47, 47, 73, 73, 76, 76, 78, 78, 103, 103, 104, 104, 121, 121, 121, 121, 122, 122, 131, 131, 148, 148, 149, 149, 164, 164, 164, 164, 168, 168, 173, 173, 176, 176, 186, 186, 201, 201, 205, 205], "L": [25, 25, 45, 51, 51, 71, 71, 78, 78, 78, 87, 92, 111, 112, 112, 122, 122, 123, 123, 124, 146, 146, 150, 150, 151, 156, 157, 160, 160, 164, 164, 170, 170, 171, 171, 173, 181, 181, 187, 192, 218, 230]}, "dispersion_cm-1": {"(ζ, 0, 0)": {"ζ = 0": [0, 0, 0, 51, 51, 51, 69, 69, 69, 86, 86, 98, 98, 98, 121, 121, 121, 123, 123, 146, 146, 147, 152, 154, 154, 154, 158, 158, 158, 166, 166, 167, 167, 167, 168, 168, 187, 189, 194, 194, 228, 232], "ζ = 1/2*": [17, 17, 46, 46, 53, 58, 71, 75, 75, 81, 83, 100, 100, 113, 120, 120, 121, 122, 122, 139, 139, 139, 149, 151, 152, 152, 160, 160, 160, 166, 167, 167, 170, 170, 171, 173, 180, 191, 191, 201, 217, 223], "ζ = 1": [4, 4, 47, 47, 73, 73, 76, 76, 78, 78, 103, 103, 104, 104, 121, 121, 121, 121, 122, 122, 131, 131, 148, 148, 149, 149, 164, 164, 164, 164, 168, 168, 173, 173, 176, 176, 186, 186, 201, 201, 205, 205]}, "(ζ, ζ, 0)": {"ζ = 0": [0, 0, 0, 51, 51, 51, 69, 69, 69, 86, 86, 98, 98, 98, 121, 121, 121, 123, 123, 146, 146, 147, 152, 154, 154, 154, 158, 158, 158, 166, 166, 167, 167, 167, 168, 168, 187, 189, 194, 194, 228, 232], "ζ = 1/2*": [26, 33, 46, 46, 51, 69, 70, 75, 75, 79, 85, 99, 111, 117, 119, 119, 119, 123, 123, 124, 131, 145, 152, 154, 155, 157, 157, 160, 160, 162, 167, 168, 170, 171, 172, 174, 180, 180, 186, 206, 211, 225], "ζ = 1": [4, 4, 47, 47, 73, 73, 76, 76, 78, 78, 103, 103, 104, 104, 121, 121, 121, 121, 122, 122, 131, 131, 148, 148, 149, 149, 164, 164, 164, 164, 168, 168, 173, 173, 176, 176, 186, 186, 201, 201, 205, 205]}, "(ζ, ζ, ζ)": {"ζ = 0": [0, 0, 0, 51, 51, 51, 69, 69, 69, 86, 86, 98, 98, 98, 121, 121, 121, 123, 123, 146, 146, 147, 152, 154, 154, 154, 158, 158, 158, 166, 166, 167, 167, 167, 168, 168, 187, 189, 194, 194, 228, 232], "ζ = 1/4*": [17, 17, 46, 48, 52, 52, 73, 73, 77, 77, 79, 96, 109, 109, 119, 119, 123, 124, 124, 130, 147, 147, 147, 153, 153, 157, 157, 158, 160, 166, 166, 166, 166, 170, 170, 173, 176, 189, 189, 201, 220, 231], "ζ = 1/2": [25, 25, 45, 51, 51, 71, 71, 78, 78, 78, 87, 92, 111, 112, 112, 122, 122, 123, 123, 124, 146, 146, 150, 150, 151, 156, 157, 160, 160, 164, 164, 170, 170, 171, 171, 173, 181, 181, 187, 192, 218, 230]}}, "density_of_states": {"bin_width_cm-1": 20, "percent_of_modes": [1, 4, 6, 10, 6, 10, 12, 15, 22, 6, 5, 2]}, "mean_frequency_cm-1": 130, "mean_frequency_by_element_cm-1": {"Y": 137, "Ge": 130, "Se": 126}, "debye_temperature_of_the_mean_frequency_K": 249, "widest_gap_cm-1": 0, "zero_point_energy_meV_per_atom": 24.1, "vibrational_free_energy_meV_per_atom": {"50 K": 23, "100 K": 17, "200 K": -7, "298 K": -43, "600 K": -198, "1000 K": -463}, "vibrational_entropy_J_per_K_mol_atoms": {"50 K": 5.9, "100 K": 15.9, "200 K": 30.5, "298 K": 39.9, "600 K": 57.0, "1000 K": 69.7}, "isochoric_heat_capacity_J_per_K_mol_atoms": {"50 K": 9.8, "100 K": 18.5, "200 K": 23.0, "298 K": 24.0, "600 K": 24.7, "1000 K": 24.9}, "isochoric_specific_heat_at_298_K_J_per_g_K": 0.297, "mean_on_site_force_constant_N_per_m": {"Y": 117, "Ge": 81, "Se": 84}, "rms_displacement_along_one_axis_at_298_K_Å": null, "rms_displacement_along_one_axis_at_0_K_Å": null}, "structure": {"origin_choice": 2, "cell": {"a": 11.721}, "sites": [["Y", "16c", 0, 0, 0], ["Ge", "8b", 0.375, 0.375, 0.375], ["Se", "32e", 0.2434, 0.2434, 0.2434]], "relaxed_in": "r²SCAN+rVV10", "starting_structure": "a calculated one from the Open Quantum Materials Database"}, "ground_state": {"method": "r²SCAN+rVV10", "program": "dft", "energy_above_hull_meV_per_atom": 92, "magnetic_order": "none"}, "notes_on_the_results": {"notes": ["The mode of 4 cm⁻¹ at X is within the calculation's noise of zero, and so might be imaginary.", "The zone's boundary is listed only where a wave doubles the cell. The softest mode there has 65% of its kinetic energy on Se and 35% on Y, and moves the atoms mostly across the wavevector.", "The spectrum has no gap wider than 6 cm⁻¹.", "A mode at Γ or on the zone's boundary is too soft, beside the calculation's noise, to be sure of its frequency or that it's real, so the displacements are unsettled and may be far off, and the sums at 50 to 200 K are less sure than the rest."]}, "run_times": {"this_property": ["r²SCAN+rVV10 single point (14 atoms, 4×4×4 k-mesh): 16 s on 4 vCPUs (Intel Xeon).", "r²SCAN+rVV10 single point, 14 runs: from 8 s (14 atoms, 4×4×4 k-mesh) to 52 s (28 atoms, 32 k-points) on 16 vCPUs, summing to 6.7 min.", "r²SCAN DFPT permittivity and Born charges with their ground state (14 atoms, 4×4×4 k-mesh, further k-points of its own for the field's response): 31 s on 16 vCPUs (AMD EPYC).", "phonopy, phonon spectrum and thermal properties from given force constants (14 atoms): 3 s on 4 vCPUs (AMD EPYC).", "phonopy, phonon density of states from given force constants (14 atoms): 2 s on 4 vCPUs (AMD EPYC).", "phonopy, phonon dispersion from given force constants (14 atoms): 2 s on 4 vCPUs (AMD EPYC).", "Together these used 2.0 vCPU-hours."]}}